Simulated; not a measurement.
{"formula": "LiCmTi2O6", "space_group": "Pmc2_1", "property": "altermagnetism and spin splitting", "method": {"name": "r²SCAN", "program": "dft", "known_error": "Its classing of a given order agreed with a second analysis for all 137 antiferromagnets in our tests, and r²SCAN overstated the largest splitting by 40% in the one metal that we set against photoemission (Yang et al., arXiv:2405.12575)."}, "notes": ["These values belong to the calculated collinear order, which may well not be the real one, and another order would have others.", "The remaining notes are on the crystal's structure and ground state.", "Nearly all the compounds of Cm from which the hull is built are copies of like elements' compounds, so a missing competing phase is likelier than usual.", "The gap in r²SCAN is typically 20 to 30% too narrow, by our tests.", "With spin–orbit coupling a gap in r²SCAN is usually too narrow, so it needn't be nearer the real one than the gap without.", "r²SCAN can choose the wrong magnetic order, or give one to a crystal that really has none."], "caution": "Some of these results are doubtful; see the notes after them.", "values": {"is_altermagnet": true, "largest_spin_moment_within_a_sphere_μB": 6.38, "wave_type": "d", "mean_splitting_in_the_top_1_eV_of_filled_states_eV": 0.013, "mean_splitting_in_the_bottom_1_eV_of_empty_states_eV": 0.012, "largest_splitting_in_those_filled_states_eV": 0.115, "is_clearly_below_other_sorts_of_order": false, "best_other_order_less_best_altermagnet_meV_per_magnetic_atom": 0.0}, "structure": {"cell": {"a": 7.596, "b": 5.311, "c": 5.543}, "sites": [["Li", "2a", 0, 0.2088, 0], ["Cm", "2b", 0.5, 0.2335, 0.0735], ["Ti", "4c", 0.2337, 0.2642, 0.6], ["O", "2a", 0, 0.1515, 0.6302], ["O", "2b", 0.5, 0.3323, 0.6512], ["O", "4c", 0.2118, 0.4397, 0.9369], ["O", "4c", 0.3004, 0.0437, 0.353]], "relaxed_in": "r²SCAN", "starting_structure": "a guess, made by putting other elements into another crystal's structure, with its cell estimated from like compounds, by learned potentials and a fit to DFT's volumes"}, "ground_state": {"method": "r²SCAN", "program": "dft", "energy_above_hull_meV_per_atom": 7, "magnetic_order": "antiferromagnetic"}, "notes_on_the_results": {"notes": ["In the calculated order, spins are opposed in all of the Cm–Cm pairs at 3.72 Å and in all at 3.96 Å. The real crystal's pattern can be another.", "It is an altermagnet, of d-wave type. No translation or inversion takes one spin's atoms to the other's, but a twofold screw rotation does. So the two spins' bands are split, with a sign that changes across two surfaces through Γ. Of the orders that were searched, the best that isn't an altermagnet lies within 0.5 meV per Cm of it, which is too close to rank. That compares the best order of each sort on the structure and k-points of the search's rougher runs, and so leaves out what each gains by relaxing. The two oppose about the same shares of the near pairs of spins, so a list of orders by those shares may show them as one. An order that alternates from cell to cell is no altermagnet. For each of the 7 distinct ways to double the cell, the one that is most like this order was also run, with no atom moved from this order's own relaxed structure. The lowest of those, which alternates across the (100) planes, lies within 0.5 meV per Cm of it, which is too close to rank. The energy that is given for the best other order counts the lowest of the doubled cells too.", "The splittings leave out spin–orbit coupling, and are between each band and the same band of the other spin at its k-point. A mean splitting is over a mesh of 1,009 k-points that is skewed to keep off the planes where symmetry allows no splitting. The largest splitting found in the top 1 eV of the filled states is 0.11 eV, between −0.23 and −0.11 eV from the valence top, at a point near k = (0.08, 0.31, 0.28). Bands are paired in order of energy, which understates a splitting where they cross. Here k is in the reciprocal axes of the conventional cell."]}, "run_times": {"this_property": ["r²SCAN single point with band energies, 2 runs (20 atoms, 200 k-points, bands at 252 k-points, spin-polarised): 4.3 to 5.3 min each on 16 vCPUs (Intel Xeon).", "r²SCAN single point, 8 runs (spin-polarised): from 55 s (20 atoms, 128 k-points) to 3.6 min (40 atoms, 64 k-points) on 16 vCPUs (Intel Xeon), summing to 14 min.", "Together these used 6.2 vCPU-hours."]}}